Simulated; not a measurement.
{"formula": "AgZrVO5", "space_group": "C2/c", "property": "effective masses", "method": {"name": "r²SCAN without spin–orbit coupling or phonons, as the bare bands' conductivity masses, averaged over each edge's carriers at 300 K", "program": "The DFT code and BoltzTraP2 26.3.1", "known_error": "We have no test on bands as narrow as its holes', whose masses depend strongly on the functional, and whose real carriers often hop as small polarons, while in our tests the electrons' masses of 12 semiconductors were 8% off HSE06's."}, "notes": ["A carrier's mass is the harmonic mean over directions.", "The distance to the next band is the least at one k-point, among the states within 0.1 eV of the edge.", "Coordinates of k are in the reciprocal axes of the conventional cell.", "The remaining notes are on the crystal's structure and ground state.", "r²SCAN puts Cu's and Ag's filled d levels too high, so such a compound's gap is typically 0.8 to 1.5 eV too narrow, and can close."], "structure": {"cell": {"a": 7.407, "b": 8.914, "c": 7.714, "beta": 114.99}, "sites": [["Ag", "4e", 0, 0.3217, 0.25], ["Zr", "4a", 0, 0, 0], ["V", "4e", 0, 0.6652, 0.25], ["O", "4e", 0, 0.0725, 0.25], ["O", "8f", 0.0757, 0.2216, 0.6152], ["O", "8f", 0.1931, 0.4466, 0.8966]], "relaxed_in": "r²SCAN", "starting_structure": "a calculated one from the Alexandria database"}, "values": {"electron_mass_mₑ": 1.4, "electron_masses_by_direction_mₑ": {"at 17° from the normal to the bc plane": 0.97, "along b": 1.3, "at 17° from c": 3.0}, "electron_density_of_states_mass_mₑ": 1.5, "effective_density_of_conduction_states_at_300_K_per_cm3": 4.7e+19, "conduction_bottom_at": "zone-boundary point k = (0, 1, 0)", "distance_to_the_next_conduction_band_eV": 0.2, "hole_mass_mₑ": 5.9, "hole_masses_by_direction_mₑ": {"at 13° from the normal to the ab plane": 4.5, "along b": 6.8, "at 13° from a": 6.9}, "hole_density_of_states_mass_mₑ": 8.9, "effective_density_of_valence_states_at_300_K_per_cm3": 6.7e+20, "valence_top_at": "zone-boundary point k = (0.5, 0.5, −0.5)", "distance_to_the_next_valence_band_eV": 0.02}, "ground_state": {"method": "r²SCAN", "program": "dft", "energy_above_hull_meV_per_atom": 37, "magnetic_order": "none"}, "run_times": {"this_property": ["r²SCAN single point with band energies, 5 runs (16 atoms, 45 k-points): from 7 s (bands at 72 k-points) to 21 s (bands at 320 k-points) on 16 vCPUs (AMD EPYC), summing to 75 s.", "BoltzTraP2, band interpolation and Boltzmann transport (16 atoms, 7 bands, 499 irreducible k-points): 8 s on 4 vCPUs (AMD EPYC).", "Together these used 21 vCPU-minutes."]}}